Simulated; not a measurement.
{"formula": "La3Ni4Al2", "space_group": "C2/m", "property": "plasma frequency and Fermi velocity", "method": {"name": "r²SCAN", "program": "The DFT code and BoltzTraP2 26.3.1", "known_error": "In our tests on 28 metals, its plasma frequencies missed the measured ones by 13% in the median and were mostly too high, most of all in the magnets Fe and FeSn, at 1.7 and 2.6 times the measured."}, "notes": ["BoltzTraP2 interpolated the bands from 2393 irreducible k-points. The sums over the Fermi surface are at 300 K, without spin–orbit coupling. The plasma frequency is Drude's, unscreened. All electrons are taken to have one mean free path λ, which isn't calculated. Correlations that make electrons heavier are left out."], "values": {"plasma_frequency_eV": 2.87, "rms_fermi_velocity_1e5_m_per_s": 2.86, "resistivity_times_mean_free_path_1e-16_ohm_m2": 19.0, "lowest_plasma_frequency_eV": 2.38, "highest_plasma_frequency_eV": 3.4, "resistivity_times_mean_free_path_along_best_axis_1e-16_ohm_m2": 15.4, "resistivity_times_mean_free_path_along_worst_axis_1e-16_ohm_m2": 24.6}, "structure": {"cell": {"a": 10.344, "b": 4.234, "c": 8.251, "beta": 98.16}, "sites": [["La", "2a", 0, 0, 0], ["La", "4i", 0.3766, 0, 0.6184], ["Ni", "4i", 0.0878, 0, 0.643], ["Ni", "4i", 0.2574, 0, 0.911], ["Al", "4i", 0.3222, 0, 0.2075]], "relaxed_in": "r²SCAN", "starting_structure": "a calculated one from the Alexandria database"}, "ground_state": {"method": "r²SCAN", "program": "dft", "energy_above_hull_meV_per_atom": 6, "magnetic_order": "none"}, "notes_on_the_results": {"notes": ["The plasma frequency is 3.40 eV along b, 2.73 at 19° from [101] and 2.38 at 6° from [10−1], with a root mean square of 2.87. On their own k-mesh, these sums have 0.76 states per eV and atom at the Fermi level.", "The resistivity times λ is 15.4 × 10⁻¹⁶ Ω m² along b, 19.1 at 24° from the normal to the ab plane and 24.6 at 11° from [10−1], with a harmonic mean of 19.0."]}, "run_times": {"this_property": ["r²SCAN single point with band energies, 8 runs (9 atoms, 288 k-points): from 16 s (bands at 348 k-points) to 32 s (bands at 1,197 k-points) on 16 vCPUs (AMD EPYC), summing to 2.9 min.", "BoltzTraP2, band interpolation and Boltzmann transport, 4 runs (9 atoms, 8 bands): from 4 s (128 irreducible k-points) to 37 s (2,393 irreducible k-points) on 4 vCPUs (AMD EPYC), summing to 53 s.", "Together these used 50 vCPU-minutes."]}}